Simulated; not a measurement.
{"molecule": "LaI2", "what": "The cross section and rate for the ionisation of lanthanum diiodide by electrons, with its polarisability, in the gas", "formula": "I2La", "about": "Each species is calculated as one molecule in vacuum, in its lowest form found. Molecules are chosen to fill series, and some have never been made.", "series": ["The ions of MI2, in the gas", "The ions of LaX2, in the gas", "The ions of LaIₙ, in the gas"], "method": {"structure": "The lowest form found of the neutral, a doublet, from starts that the learned potential OrbMol-v2 proposed. It was relaxed in ωB97X-D3(BJ), in PySCF.", "cross_section": "The binary-encounter-Bethe (BEB) model of Kim and Rudd (Phys. Rev. A 50, 3954), a formula with no fitted constant, on the binding and kinetic energies of Hartree–Fock orbitals from PySCF 2.15.1. Those are in def2-TZVP. The level with the largest share (100%) of the orbital that ωB97X-D3(BJ)'s ion lacks is moved to ωB97M-V's vertical ionisation energy, as is any that lies above that, and the others keep Hartree–Fock's energies, which are often too deep. The rates depend strongly on those levels, so they're rougher than the peak. It's the total over all the ions that a collision gives, but leaves out excitation followed by autoionisation. Orbitals of like energies are listed together. Atoms beyond Ne have that basis uncontracted, and SBKJC core potentials, after Huo and Kim (Chem. Phys. Lett. 319, 576). Ionisation from those cores is left out.", "on_G₀W₀'s_levels": "The same sum, on ωB97X-D3(BJ)'s orbitals in that basis, with their binding energies from PySCF's G₀W₀ (density-fitted, by analytic continuation), and with no level moved. Each estimates a band of the photoelectron spectrum, without spin–orbit coupling, though beyond about 20 eV a real band often breaks up into satellites. Levels that DFT puts deeper than 40 eV only keep DFT's energies, and are marked so. A level's make-up is Löwdin's, in the free atoms' orbitals. Each spin has levels of its own, which only roughly stand for the ion's multiplets.", "dipole_and_polarisability": "ωB97M-V without its VV10 term, in PySCF, with all electrons in x2c-TZVPPall and diffuse functions. The polarisability is the electronic part alone, from the dipole in small static fields."}, "checks_against_measurements": ["On 1 measured peak cross section of a transition metal's compound, BEB on Hartree–Fock's levels is off by 0.30 Å² (2.0%), but that is too few to judge. BEB on G₀W₀'s levels is off by 9.7%.", "The rates, and the cross sections away from the peak, aren't checked.", "On 23 measured first photoelectron bands of transition metals' compounds (mostly closed shells), G₀W₀ is off by a mean of 0.25 eV (2.6%) and at most 0.7 eV, which passes the limit of 5% that was set beforehand. Their deeper levels aren't checked.", "On 16 measured polarisabilities (of hydrides, halides, three metallocenes and OsO4), ωB97M-V is off by a mean of 0.31 Å³ (3.6%), which passes the limit of 6% that was set beforehand, as do its trends. It had no case like this one, so this counts as unchecked."], "vertical_ionisation_energy_eV": {"ωB97M-V": 5.86, "PBE0-D3(BJ)": 5.9, "r²SCAN-D4": 5.89, "B2GP-PLYP-D3(BJ)": 5.87, "CCSD(T)": 5.88}, "Hartree–Fock_orbitals_[binding_eV,kinetic_eV,electrons]": [[6.3, 12.3, 1, "moved to the ionisation energy"], [9.8, 12.9, 3], [10.1, 12.4, 5], [10.5, 15.4, 2], [10.9, 14.3, 2], [23.2, 12.0, 4], [28.4, 24.8, 1], [29.2, 23.0, 4], [29.8, 22.1, 1], [49.8, 17.1, 2]], "BEB_cross_section_Å²": {"8 eV": 0.879, "10 eV": 1.6, "12 eV": 4.16, "15 eV": 7.83, "20 eV": 11.9, "30 eV": 15.7, "50 eV": 17.5, "70 eV": 16.9, "100 eV": 15.3, "200 eV": 10.9, "500 eV": 5.95, "1000 eV": 3.5}, "its_peak": {"eV": 50, "Å²": 17.5}, "BEB_rate_coefficient_for_Maxwellian_electrons_m³_per_s": {"kT = 2 eV": {"value": 2.7e-15, "with_the_methods'_highest_and_lowest_ionisation_energies": [2.7e-15, 2.7e-15]}, "kT = 3 eV": {"value": 1.3e-14, "with_the_methods'_highest_and_lowest_ionisation_energies": [1.2e-14, 1.3e-14]}, "kT = 5 eV": {"value": 5.2e-14, "with_the_methods'_highest_and_lowest_ionisation_energies": [5.2e-14, 5.2e-14]}, "kT = 10 eV": {"value": 1.8e-13, "with_the_methods'_highest_and_lowest_ionisation_energies": [1.8e-13, 1.8e-13]}}, "on_G₀W₀'s_levels": {"G₀W₀_levels_[binding_eV,kinetic_eV,electrons,make-up]": [[6.0, 13.2, 1, "48% La 5d, 46% La 6s"], [9.5, 13.0, 4, "96% I 5p"], [9.7, 12.7, 4, "88% I 5p"], [10.0, 15.5, 2, "82% I 5p"], [10.3, 14.3, 2, "82% I 5p"], [20.0, 12.0, 4, "87% I 5s"], [26.2, 24.3, 2, "100% La 5p"], [26.5, 22.9, 4, "94% La 5p"], [45.0, 17.3, 2, "99% La 5s", "DFT's"]], "BEB_cross_section_Å²": {"8 eV": 0.741, "10 eV": 1.73, "12 eV": 4.74, "15 eV": 8.61, "20 eV": 12.8, "30 eV": 17.1, "50 eV": 19.0, "70 eV": 18.2, "100 eV": 16.4, "200 eV": 11.7, "500 eV": 6.35, "1000 eV": 3.73}, "its_peak": {"eV": 50, "Å²": 19.0}, "BEB_rate_coefficient_for_Maxwellian_electrons_m³_per_s": {"kT = 2 eV": 2.7e-15, "kT = 3 eV": 1.3e-14, "kT = 5 eV": 5.6e-14, "kT = 10 eV": 2e-13}, "agreement": "Its first level, at 6.02 eV, is 2% above ωB97M-V's vertical ionisation energy without its spin–orbit shift. Its peak is 8% above that on Hartree–Fock's levels, and its rate at kT = 3 eV is 6% above theirs."}, "in_ωB97M-V": {"dipole_moment_D": 5.25, "mean_polarisability_Å³": "It has no value, since the dipole didn't change linearly with the field."}, "atoms_in_ωB97X-D3(BJ)_Å": "La 0.000 0.000 0.000; I 2.401 -1.463 0.536; I -2.148 -1.423 -1.245", "run_times": ["ωB97X-D3(BJ) relaxations of a neutral species, with its vibrations, and its single points in four functionals and with spin–orbit coupling, and its ions at that structure, its Hartree–Fock orbitals and its dipole in small fields, in PySCF (3 atoms): 440 s on 8 vCPUs (AMD EPYC).", "ωB97X-D3(BJ) single points of a neutral and its cation, with the neutral's Hartree–Fock orbitals and G0W0 levels, in PySCF (3 atoms): 54 s on 4 vCPUs (AMD EPYC)."]}